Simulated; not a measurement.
{"formula": "Al2AsP", "space_group": "P-4m2", "property": "point defect", "of": {"defect": "interstitial H"}, "method": {"name": "DD-RSH-CAM supercell at one k-point, with the atoms held where r²SCAN left them after a search in PBEsol, and corrected for its size", "program": "VASP 6.6.1, with our DFT code for the band gap and the permittivities, and pydefect 0.10.1 for the correction", "known_error": "Hydrogen's levels were 0.13 eV from measured ones on average in eight semiconductors."}, "notes": ["Charges from +1 to −1 were calculated, in a supercell of 48 atoms whose images lie 10.4 Å apart. There, at one mean-value k-point, away from Γ, VASP relaxed eleven defect structures with PBEsol, and then, with r²SCAN, the best at each charge that the defect held. A relaxation stops, often at its first step in the second functional, once it is predicted to gain under 4 meV more in the first or 8 meV in the second, and that gain is counted. One that runs out of steps may have up to 50 meV left. The size correction (after Kumagai and Oba) uses a static permittivity of 9.8 to 9.9 by axis.", "VASP then ran DD-RSH-CAM on four of the defect's structures and on the perfect cell, with the atoms held. Those are the states that were stable in r²SCAN or might become so, and the hybrid hasn't tested any other charge. The valence-band top is the perfect cell's highest level, moved by r²SCAN's step from its k-point to the true top, and the gap of 2.1 eV is DD-RSH-CAM's by our DFT code. DD-RSH-CAM's share of exact exchange falls from 100% at short range to 13% at long range, which is the inverse of the crystal's electronic permittivity, and is half way between at 0.4 Å.", "Only its likeliest places were calculated, so a lower one may have been missed. Only the nearest neighbours are listed, so longer bonds may be left out.", "The remaining notes are on the crystal's structure and ground state.", "The gap in r²SCAN is typically 20 to 30% too narrow, by our tests."], "caution": "Some of these results are doubtful; see the notes after them.", "structure": {"cell": {"a": 3.943, "c": 5.578}, "sites": [["Al", "2g", 0, 0.5, 0.2581], ["As", "1a", 0, 0, 0], ["P", "1c", 0.5, 0.5, 0.5]], "relaxed_in": "r²SCAN", "starting_structure": "a calculated one, made by putting other elements into a structure from the Materials Project or the Crystallography Open Database and relaxing it with the learned potential PET-OMat"}, "values": {"host_band_gap_eV": 2.11, "stable_charges": [1, -1], "transition_levels": [{"charges": "+1/-1", "above_valence_band_eV": 1.36, "below_conduction_band_eV": 0.76}]}, "ground_state": {"method": "r²SCAN", "program": "our DFT code", "energy_above_hull_meV_per_atom": 7, "magnetic_order": "none"}, "notes_on_the_results": {"notes": ["As the Fermi level rises through the gap, the defect's charge goes from +1 to −1. (+1/−1) lies 1.36 eV above the valence-band top and 0.76 eV below the conduction-band bottom. It takes more than one electron at once (negative U), and there the charge 0 lies 0.72 eV higher by a hydrogen-like estimate.", "Counting from the valence-band top, the study from r²SCAN's energies, in HSE06's gap of 1.9 eV, has (+1/−1) at 1.17 eV. That puts (+1/−1) 0.75 eV below HSE06's conduction-band bottom.", "At a charge of +1, it has 1 P at 1.44 Å. At a charge of −1, it has 4 Al at 2.13 to 2.20 Å.", "Another form of this crystal is 3 meV per atom lower, so this one may be unstable to a distortion that this supercell can't hold."]}, "run_times": {"this_property": ["Our DFT code, r²SCAN DFPT permittivity and Born charges with their ground state (4 atoms, 245 k-points, 700-point k-mesh for the density and further k-points of its own for the field's response): 4 s on one H100 GPU.", "Our DFT code, RPA@r²SCAN dielectric matrix at one q-point with its ground state (4 atoms, 4 k-points, 779 empty bands, 150 eV screening cutoff): 6 s on 4 vCPUs (AMD EPYC).", "Our DFT code, DD-RSH-CAM single point (4 atoms, 108 k-points): 12 s on 16 vCPUs (AMD EPYC).", "Our DFT code, r²SCAN single point (4 atoms, 96 k-points): 5 s on 4 vCPUs (AMD EPYC).", "Our DFT code, HSE06 single point (4 atoms, 108 k-points): 10 s on 16 vCPUs (AMD EPYC).", "Our DFT code, r²SCAN single point with band energies (4 atoms, 216 k-points, bands at 4 k-points): 6 s on 4 vCPUs (AMD EPYC).", "Our DFT code, r²SCAN DFPT Γ-point phonons, permittivity and Born charges with their ground state (4 atoms, 245 k-points, 700-point k-mesh for the density and further k-points of its own for the field's response): 57 s on 4 vCPUs (AMD EPYC).", "pydefect, finite-size charge corrections, 16 runs: 2 to 3 s each on 4 vCPUs (AMD EPYC), summing to 34 s.", "Its runs, timed or not, include those on the perfect crystal, and the semilocal search for the defect's structures."]}}